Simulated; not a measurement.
{"what": "Modifying a surface, as before an etch: H replaced by Cl, on Si(111), with one H on each top Si atom", "coverage": "6 exchanges in the cell, which is 5.2 per nm², or 2/3 for each (1×1) cell of the unreconstructed face", "series": "The coverage changes, through 1, 3, 6 and 9 in the cell.", "method": "Plane-wave PAW DFT in our DFT code, with a smooth cutoff centred on 570 eV, a Γ-centred 3×3 mesh, a dipole correction, and Gaussian smearing of 0.02 eV, extrapolated to zero. Slabs and gases were relaxed in r²SCAN+rVV10. RPBE, rev-vdW-DF2 and HSE06 are single points on the r²SCAN+rVV10 structures and lattice, and of those only rev-vdW-DF2 has dispersion. The cell keeps the untreated lattice, so a modified layer can be strained. Energies have no zero-point, thermal or spin–orbit terms, and none is a barrier. Each slab's energy had a search for lower electronic states, spin-polarised ones included (a lighter one in HSE06). Each gas is the lowest of a few shapes, in each functional's own lowest spin, which needn't be the measured ground state.", "starting_surface": "H₁₈Si₅₄, over 115.2 Å². The slab was cut from the bulk crystal, with 3 bilayers and an H-capped back. The lowest bilayer and its H are held.", "search": "Basin hopping with short anneals, on the learned potentials PET-MAD-XS and PET-MAD-S (1.6), which have no spin, tried 8,326 structures, with the added atoms on the surface, in its bonds and beneath it. The lowest structures on like materials and with other added elements were also tried here, first on a learned potential. The surface's own atoms could move, but none was added or lost beyond the exchange, which fixes only the net composition. A structure didn't count if a molecule had come off (but for a hydride that hydrogen bonds hold), if two like added atoms had bonded, if one lay among the held atoms, or if it stood over 6 Å above the starting top. DFT calculated 5 of them and relaxed 4, with PET-MAD-S choosing the optimiser's steps. The lowest in this cell needn't be the real surface's form, nor one that it can reach.", "known_errors": "This kind's check against measurements passed for structures, and missed for energies and levels. In r²SCAN+rVV10, 25 bond lengths of adatoms on metals, Si and Ge were off by a mean 1.3% (0.03 Å), and the commonest site was right in all 30 layers, though for I on Ni(100) the lowest structure was a rebuilt one, and not the measured overlayer. It overbound H, O, Cl and I on metals by a mean 12% of the bond to the free atom (0.41 eV in 14 cases, against a mark of 8%), and by 28% in the four with a halogen. On those 14, rev-vdW-DF2 erred by 12% and RPBE by 5%. They take the lowest calculated coverage, which can be below the measured one. In r²SCAN+rVV10, eight changes of a work function, ionisation energy or electron affinity were off by a mean 38% (0.51 eV, against a mark of 25%), and 11 of 12 measured signs were right. The largest error was 87% (2.6 eV), for O on diamond, where the search found a rebuilt layer that the real surface needn't have. No binding energy was checked on a semiconductor. Against nine measured enthalpies of reactions among main-group gases, the bare electronic energies were off by a mean 2% (0.16 eV) in r²SCAN+rVV10, 8% in RPBE, 5% in rev-vdW-DF2 and 2% in HSE06. Against four of tungsten's fluorides, which also lack spin–orbit coupling, r²SCAN+rVV10 overbound by a mean 7% (0.9 eV). Removal energies haven't been checked against measurements, and aren't etch rates. They can jump by several eV between coverages, with how well the hole heals. Of about 1,600 whose remaining atoms another calculation also reached, a fifth were over 10% lower with the rest in its lowest known form. RPBE's removal energies can be far below the others'. In one test each on Si, TiN and HfO₂, relaxing the slabs in RPBE at its own volume raised them by 1, 5 and 19% (up to 0.65 eV), which closed under a fifth of that difference. A second search, twice as hard and from another seed, ended over 0.05 eV a cell above or below the first in 3 of 78 plain overlayers, and in 33 of 76 rebuilt layers. Those 33 differed by a median 3% of the mean reaction energy (0.04 eV), and four by over 10%. On the same structures and one k-point, VASP differed from our DFT code by a mean 0.7% in both 173 reaction energies (0.01 eV) and 100 removal energies (0.03 eV).", "lowest_structure_in_r²SCAN+rVV10": "The added atoms lie on the surface, and break none of its back bonds.", "reaction_energies_eV (negative is downhill)": [{"reaction": "H(surface) + HCl(g) → Cl(surface) + H₂(g)", "mean_from_the_starting_surface": {"r²SCAN+rVV10": -0.84, "RPBE": -0.58, "rev-vdW-DF2": -0.84, "HSE06": -0.61}, "methods_on_its_sign": "they agree", "mean_from_3_to_6_in_the_cell": {"r²SCAN+rVV10": -0.81, "RPBE": -0.51, "rev-vdW-DF2": -0.8, "HSE06": -0.56}}, {"reaction": "H(surface) + 1/2 Cl₂(g) → Cl(surface) + 1/2 H₂(g)", "mean_from_the_starting_surface": {"r²SCAN+rVV10": -1.8, "RPBE": -1.48, "rev-vdW-DF2": -1.7, "HSE06": -1.59}, "methods_on_its_sign": "they agree"}], "taking_off_an_atom": {"about": "The energy to take one atom of the surface into the gas, alone or with ligands from within 5 Å. PET-MAD-S ranked up to 12 unlike atoms that have enough within that reach, mostly with only their own and the nearest others, and DFT relaxed what the easiest of those left behind. That had no further search, so each value is an upper bound on its reaction's energy in this cell. A lone atom was taken from a modified site. Bonds and moves are net changes, since a like atom can drop into the hole. Only these products were tried.", "from_this_surface": [{"leaves_as": "SiCl(g)", "its_unpaired_electrons_in_r²SCAN+rVV10": 1, "energy_eV": {"r²SCAN+rVV10": 6.33, "RPBE": 5.03, "rev-vdW-DF2": 5.73, "HSE06": 6.16}, "methods_on_the_sign": "they agree", "bonds_cut": {"Si–Si": 3}, "its_ligands": "It had 1 of its 1 ligand already.", "atoms_tried": 3, "largest_move_of_the_rest_Å": 0.13, "doubts": ["Some of these results are doubtful; see the notes after them."], "notes_on_the_results": {"doubts": ["It has little or no gap in r²SCAN+rVV10, and the mesh was chosen for a slab with one."]}}, {"leaves_as": "SiCl₂(g)", "its_unpaired_electrons_in_r²SCAN+rVV10": 0, "energy_eV": {"r²SCAN+rVV10": 6.04, "RPBE": 4.41, "rev-vdW-DF2": 5.27, "HSE06": 5.75}, "methods_on_the_sign": "they agree", "bonds_cut": {"Si–Si": 3, "Si–Cl": 1}, "its_ligands": "It had 1 of its 2 ligands, and took 1 from other atoms.", "atoms_tried": 3, "largest_move_of_the_rest_Å": 0.54, "doubts": ["Some of these results are doubtful; see the notes after them."], "notes_on_the_results": {"doubts": ["It has little or no gap in r²SCAN+rVV10, and the mesh was chosen for a slab with one."]}}, {"leaves_as": "SiCl₄(g)", "its_unpaired_electrons_in_r²SCAN+rVV10": 0, "energy_eV": {"r²SCAN+rVV10": 6.58, "RPBE": 5.1, "rev-vdW-DF2": 6.37, "HSE06": 6.33}, "methods_on_the_sign": "they agree", "bonds_cut": {"Si–Si": 3, "Si–Cl": 3}, "its_ligands": "It had 1 of its 4 ligands, and took 3 from other atoms.", "atoms_tried": 2, "largest_move_of_the_rest_Å": 0.13, "doubts": ["Some of these results are doubtful; see the notes after them."], "notes_on_the_results": {"doubts": ["It has little or no gap in r²SCAN+rVV10, and the mesh was chosen for a slab with one."]}}], "from_the_starting_surface": [{"leaves_as": "SiH(g)", "its_unpaired_electrons_in_r²SCAN+rVV10": 1, "energy_eV": {"r²SCAN+rVV10": 6.97, "RPBE": 5.94, "rev-vdW-DF2": 6.39, "HSE06": 6.96}, "methods_on_the_sign": "they agree", "bonds_cut": {"Si–Si": 3}, "its_ligands": "It had 1 of its 1 ligand already.", "atoms_tried": 2, "largest_move_of_the_rest_Å": 0.11, "doubts": ["Some of these results are doubtful; see the notes after them."], "notes_on_the_results": {"doubts": ["It has little or no gap in r²SCAN+rVV10, and the mesh was chosen for a slab with one."]}}]}, "the_modified_layer": {"about": "All in r²SCAN+rVV10, as means over each group. For the surface's own atoms, two numbers are the values before and after the modification. Bonds are judged by distance. A back bond joins two of the starting surface's atoms, other than H and terminal groups, and counts as broken once it's 25% longer or another atom has gone into it. ICOHP (more negative for a stronger covalent bond, and not a bond energy) and the bond order ICOBI come from our DFT code's own, still provisional projection, and compare only between bonds of the same elements. Bader's charges are left out where their basins are in doubt. Löwdin's depend on the projection, and show only trends.", "added_atoms": [{"atoms": "6 Cl, bonded to 1 Si", "height_over_those_Å": 2.07, "Bader_charge_e": -0.76, "Löwdin_charge_e": -0.21, "Cl–Si": {"length_Å": 2.071, "ICOHP_eV": -6.99, "ICOBI": 0.89}}], "lowest_and_highest_added_atom_over_the_starting_top_Å": [0.57, 0.57], "mean_distance_to_the_nearest_like_added_atom_Å": {"Cl": 3.84}, "the_surface's_atoms": [{"atoms": "6 Si, bonded to 1 Cl of the added atoms", "rise_Å": -0.01, "Bader_charge_e": [0.67, 0.65], "change_of_Löwdin_charge_e": 0.24, "back_bonds_an_atom": {"before": 3.0, "kept": 3.0}, "kept_back_bonds": {"to": "Si", "length_Å": [2.346, 2.348], "ICOHP_eV": [-5.55, -5.54], "ICOBI": [0.938, 0.9]}}], "broken_back_bonds_in_the_cell": 0}, "levels_eV": {"about": "The edges are the highest filled and lowest empty levels on the mesh, from the vacuum over the top face. The whole slab's are often states of its untreated back. They are a thin slab's, which may be surface states, and aren't the bulk's ionisation energy or electron affinity.", "edges": {"r²SCAN+rVV10": {"before": {"whole_slab": [-4.92, -3.63]}, "after": {"whole_slab": [-5.79, -4.53]}}, "HSE06": {"before": {"whole_slab": [-5.15, -3.44]}, "after": {"whole_slab": [-6.09, -4.41]}}}, "rise_of_the_vacuum_level_over_the_held_atoms'_potential": {"r²SCAN+rVV10": 0.9, "RPBE": 0.85, "rev-vdW-DF2": 0.86, "HSE06": 0.97}}, "other_structures": {"others_that_r²SCAN+rVV10_relaxed_to_within_0.01_to_0.2_eV_a_cell": 1, "some_with_other_sites_or_bonds (which needn't be the next lowest)": [{"r²SCAN+rVV10_energy_above_this_one_eV_a_cell": 0.36, "added_atoms": "6 Cl bonded to 1 Si. Broken bonds of the surface's own: 9. New ones: 9."}]}, "structure": {"about": "Relaxed in r²SCAN+rVV10, in Cartesian Å, and without its 45 deepest atoms.", "cell": [[11.531, 0.0, 0.0], [-5.766, 9.986, 0.0], [0.0, 0.0, 30.0]], "added": ["Cl 9.61 1.11 12.59", "Cl 7.69 4.44 12.59", "Cl 1.92 7.77 12.59", "Cl -1.92 7.77 12.59", "Cl 3.84 4.44 12.59", "Cl 1.92 1.11 12.59"], "others": ["H 0.00 4.44 12.06", "H 5.76 7.77 12.06", "H 5.76 1.11 12.06", "Si 5.76 1.11 10.57", "Si 5.76 7.77 10.57", "Si 0.00 4.44 10.57", "Si 9.61 1.11 10.52", "Si 1.92 7.77 10.52", "Si 7.69 4.44 10.52", "Si 1.92 1.11 10.52", "Si 3.84 4.44 10.52", "Si -1.92 7.77 10.52", "Si 7.68 2.21 9.77", "Si -3.86 8.87 9.77", "Si 1.91 5.54 9.77", "Si 3.85 8.87 9.77", "Si -1.91 5.54 9.77", "Si 3.85 2.21 9.77", "Si 5.76 5.56 9.77", "Si 0.00 2.23 9.77", "Si 0.00 8.89 9.77"]}, "run_times": ["r²SCAN+rVV10 relaxation of the starting surface in our DFT code, with other functionals' single points (72 atoms): 305 s on 16 vCPUs (AMD EPYC).", "r²SCAN+rVV10 relaxations of a gas in our DFT code, with other functionals' single points, 7 runs (2 to 5 atoms): 29 to 682 s each on 8 vCPUs (AMD EPYC).", "relaxations with the treatment undone, on the learned potential PET-MAD-S (1.6): 84 s on 16 vCPUs (AMD EPYC).", "r²SCAN+rVV10 relaxations of the surfaces that products leave behind, in our DFT code, with other functionals' single points, 2 runs (67 to 70 atoms): 1,516 to 9,200 s each on 16 vCPUs (AMD EPYC).", "HSE06 single points in our DFT code, from r²SCAN+rVV10's states (70 atoms): 48 s on one H200.", "a look for atoms to remove, on the learned potential PET-MAD-S (1.6), 2 runs: 17 to 21 s each on 16 vCPUs (AMD EPYC, Intel Xeon).", "basin hopping on the learned potentials PET-MAD-XS and PET-MAD-S (1.6), 2 runs (72 atoms): 807 to 1,181 s each on 16 vCPUs (AMD EPYC).", "r²SCAN+rVV10 relaxations of a coverage's candidates in our DFT code, with other functionals' single points (72 atoms): 919 s on 16 vCPUs (AMD EPYC).", "relaxations with a learned potential, and not DFT, 2 runs (72 atoms): 1 s each on one shared H100.", "HSE06 single points in our DFT code, from r²SCAN+rVV10's states (70 atoms): 101 s on one H100."]}